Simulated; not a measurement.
{"material": "amorphous Hf₅₉La₃₀Ba₁₁ oxide", "family": "amorphous high-κ oxides", "design": {"base": "Hf", "second": "Ba", "second_percent": 11, "third": "La", "third_percent": 30, "fourth": null, "fourth_percent": 0, "nitrogen": 0}, "nominal_atomic_percent": {"Ba": 4.01, "Hf": 21.53, "La": 10.95, "O": 63.5}, "method": "One cell of this glass, which learned potentials quenched from the melt and DFT then relaxed. One cell's values scatter about the glass's. Springs kept the hot anions from pairing. So fast a quench leaves more disorder than a real glass has, and the composition may really crystallise or unmix. VASP then calculated the cells in r²SCAN+rVV10 at one k-point, without spin. A cell counts as relaxed if no force is over 0.15 eV/Å. A learned potential proposes how the ions follow a strain or a field, and directions in which it slides are pinned. That can leave one cell's modulus a fifth too high. The moduli are Voigt's averages, an upper bound. Neighbours are counted within 1.32 times the cation's usual distance to its three nearest anions, and their means are over the cations. The mean bond length averages each kind of bond's median. The formation energy is from the elements' crystals and molecules, whose runs had their own cutoff and k-meshes, with no correction. The electrons' responses are plain r²SCAN's. The spectrum is of independent electrons on a finer mesh, with the empty bands raised by HSE06's shift. Tauc's line is fitted where α is 30,000 to 200,000 per cm, and no gap is given where it ends well below the cells' lowest transitions. The index is at 633 nm, from ε∞ in a finite field, with that spectrum's dispersion.", "check_against_measurements": {"summary": "Against measurements on dense films and bulk glasses of oxides and oxynitrides, this method's mean error, and its root-mean-square error in a change, were: density 1% low and 5% (45 cases); Young's modulus 18% low and 21% (29 cases); index 1% high and 3% (34 cases); dielectric constant κ 3% low and 37% (76 cases); Tauc gap 13% low and 23% (31 cases, and 1 with no value). Over amorphous materials of all sorts, they were 1% high and 2% for 50 bond lengths, and 1% high and 13% for 53 coordination numbers. No formation energy or thermal conductivity was compared.", "properties": {"density": {"bar": "met", "least_change_taken_as_resolved": "12%"}, "Young's modulus": {"bar": "missed, with an error in a change of 21% (23% among films), against a bar of 11% and 64% for predicting no change", "least_change_taken_as_resolved": "26%"}, "refractive index": {"bar": "missed, with an error in a change of 4.1% among films, against a bar of 3.5% and 19% for predicting no change", "least_change_taken_as_resolved": "7%"}, "dielectric constant κ": {"bar": "missed, with an error in a change of 37% (45% among films), against a bar of 15% and 90% for predicting no change", "least_change_taken_as_resolved": "57%"}, "Tauc gap": {"bar": "missed, with an error in a change of 23%, against a bar of 9% and 39% for predicting no change", "least_change_taken_as_resolved": "26%"}, "mean bond length": {"bar": "missed, with an error in a change of 2.7% among films, against a bar of 2% and 22% for predicting no change", "least_change_taken_as_resolved": "4%"}, "mean coordination number": {"bar": "missed, with an error in a change of 13% (15% among films), against a bar of 10% and 69% for predicting no change", "least_change_taken_as_resolved": "17%"}}}, "known_limit": "In the comparison with measurements, five of nine films with much La or Zr had a calculated κ of 1.6 to 1.8 times the measured one, though two of LaLuO₃ had a third too little. So a rise in κ that comes from adding either may not be real.", "atoms_in_the_cell": {"Ba": 4, "Hf": 21, "La": 10, "O": 61}, "density_g_per_cm3": 8.239, "youngs_modulus_gpa": 120.487, "mean_coordination": 6.771, "mean_bond_length_angstrom": 2.328, "formation_energy_ev_per_atom": -3.747, "static_dielectric_constant": 23.58, "refractive_index": 2.078, "tauc_gap_ev": 5.402, "bulk_modulus_gpa": 117.984, "shear_modulus_gpa": 45.303, "electronic_dielectric_constant": 4.2, "hse06_gap_between_levels_at_gamma_ev": 5.269, "failures": [], "structure_from_the_learned_potential": {"cubic_cell_side_angstrom": 11.082, "positions_angstrom": {"Ba": [[6.279, 3.984, 5.816], [10.983, 9.097, 6.809], [7.789, 8.191, 5.348], [2.525, 5.349, 6.712]], "Hf": [[4.204, 3.351, 9.445], [2.249, 7.767, 9.439], [2.097, 8.9, 1.613], [10.187, 3.906, 5.562], [4.893, 8.225, 7.335], [0.452, 4.11, 9.148], [0.477, 10.59, 10.212], [8.04, 3.526, 9.997], [8.115, 9.319, 8.984], [2.663, 3.474, 3.8], [8.134, 6.085, 8.029], [8.22, 0.191, 0.556], [10.034, 9.354, 2.474], [4.711, 10.119, 10.437], [0.453, 6.129, 3.604], [6.966, 8.686, 1.914], [2.684, 5.102, 0.617], [9.626, 1.284, 8.076], [2.725, 1.365, 1.197], [8.223, 5.511, 2.862], [2.752, 8.616, 5.273]], "La": [[4.841, 10.868, 3.705], [4.802, 6.528, 3.39], [9.886, 6.604, 11.065], [5.798, 6.447, 10.634], [6.172, 0.664, 7.472], [0.736, 0.742, 4.046], [8.398, 1.173, 4.038], [2.568, 1.118, 7.346], [10.436, 2.995, 1.377], [5.815, 3.009, 1.583]], "O": [[7.804, 2.083, 8.481], [4.624, 5.161, 1.367], [10.156, 2.692, 3.804], [0.235, 3.952, 7.182], [6.32, 1.04, 5.1], [0.274, 9.539, 0.876], [2.593, 9.687, 10.733], [9.567, 5.183, 9.306], [2.268, 2.108, 5.231], [4.011, 2.113, 2.874], [6.87, 6.681, 1.72], [0.506, 8.721, 9.34], [3.253, 8.52, 3.301], [8.291, 4.777, 0.596], [9.764, 0.413, 1.955], [3.36, 3.094, 0.265], [2.301, 10.811, 2.433], [4.452, 9.816, 5.985], [0.792, 4.443, 0.103], [3.839, 5.268, 9.767], [6.479, 9.394, 7.833], [4.116, 4.55, 4.56], [9.909, 10.234, 4.301], [6.032, 8.861, 3.631], [0.471, 0.373, 8.266], [1.249, 7.254, 5.192], [10.269, 5.563, 2.032], [8.141, 2.16, 0.526], [4.641, 2.651, 7.603], [7.003, 10.97, 2.202], [6.878, 6.011, 4.28], [4.241, 0.108, 8.782], [10.086, 2.682, 9.657], [6.819, 10.493, 10.223], [8.984, 7.909, 7.688], [2.143, 5.281, 2.576], [1.138, 1.151, 0.017], [9.623, 1.945, 6.189], [2.668, 8.171, 7.466], [0.558, 8.051, 2.739], [5.951, 3.0, 10.407], [7.567, 3.601, 3.167], [8.705, 10.673, 7.487], [4.203, 7.201, 5.647], [2.394, 7.154, 0.425], [1.005, 4.477, 4.708], [8.622, 4.763, 6.629], [8.673, 9.228, 0.873], [1.776, 10.378, 5.539], [4.489, 0.467, 0.72], [7.891, 7.476, 9.926], [1.277, 6.045, 9.048], [9.508, 10.821, 9.964], [9.733, 5.637, 4.45], [6.318, 6.782, 7.295], [6.875, 4.918, 9.083], [8.751, 7.904, 3.002], [5.307, 8.685, 0.775], [2.208, 3.054, 8.812], [4.415, 8.158, 9.36], [1.441, 2.432, 2.432]]}}, "structure_relaxed_by_dft": {"cubic_cell_side_angstrom": 11.032, "positions_angstrom": {"Ba": [[6.27, 3.975, 5.798], [10.933, 9.061, 6.781], [7.763, 8.151, 5.321], [2.53, 5.293, 6.714]], "Hf": [[4.194, 3.334, 9.378], [2.226, 7.728, 9.403], [2.091, 8.858, 1.602], [10.151, 3.886, 5.518], [4.868, 8.207, 7.318], [0.449, 4.058, 9.116], [0.489, 10.539, 10.16], [8.002, 3.51, 9.951], [8.097, 9.281, 8.951], [2.662, 3.476, 3.796], [8.106, 6.063, 8.011], [8.194, 0.186, 0.544], [9.992, 9.307, 2.457], [4.69, 10.079, 10.407], [0.463, 6.107, 3.584], [6.923, 8.656, 1.899], [2.685, 5.064, 0.608], [9.603, 1.295, 8.021], [2.696, 1.372, 1.208], [8.197, 5.495, 2.801], [2.729, 8.574, 5.261]], "La": [[4.797, 10.822, 3.681], [4.786, 6.505, 3.374], [9.98, 6.627, 10.956], [5.792, 6.404, 10.588], [6.165, 0.666, 7.43], [0.71, 0.754, 4.043], [8.337, 1.187, 4.003], [2.583, 1.083, 7.28], [10.373, 2.962, 1.354], [5.804, 2.955, 1.572]], "O": [[7.783, 2.097, 8.412], [4.614, 5.11, 1.36], [10.132, 2.702, 3.758], [0.224, 3.843, 7.16], [6.284, 1.03, 5.07], [0.263, 9.462, 0.851], [2.551, 9.649, 10.655], [9.523, 5.13, 9.269], [2.256, 2.118, 5.219], [3.985, 2.11, 2.869], [6.801, 6.658, 1.718], [0.442, 8.629, 9.335], [3.238, 8.493, 3.292], [8.223, 4.751, 0.611], [9.733, 0.411, 1.94], [3.355, 3.064, 0.244], [2.243, 10.767, 2.425], [4.413, 9.81, 5.988], [0.799, 4.411, 0.102], [3.795, 5.258, 9.712], [6.458, 9.359, 7.81], [4.102, 4.551, 4.575], [9.855, 10.175, 4.286], [6.007, 8.817, 3.628], [0.483, 0.353, 8.224], [1.218, 7.227, 5.188], [10.246, 5.58, 1.977], [8.097, 2.145, 0.519], [4.623, 2.659, 7.531], [6.966, 10.927, 2.191], [6.865, 5.979, 4.253], [4.235, 0.152, 8.778], [10.04, 2.648, 9.636], [6.779, 10.441, 10.195], [8.949, 7.879, 7.651], [2.156, 5.273, 2.575], [1.096, 1.154, 0.041], [9.569, 1.919, 6.113], [2.636, 8.155, 7.447], [0.568, 8.026, 2.742], [5.931, 2.967, 10.348], [7.544, 3.563, 3.151], [8.677, 10.637, 7.452], [4.181, 7.183, 5.64], [2.336, 7.108, 0.422], [1.012, 4.473, 4.715], [8.615, 4.763, 6.6], [8.635, 9.18, 0.847], [1.778, 10.353, 5.519], [4.459, 0.443, 0.772], [7.89, 7.432, 9.882], [1.223, 6.011, 9.018], [9.468, 10.785, 9.915], [9.694, 5.612, 4.398], [6.295, 6.764, 7.277], [6.82, 4.885, 9.027], [8.705, 7.855, 2.965], [5.231, 8.64, 0.805], [2.212, 3.025, 8.772], [4.392, 8.135, 9.341], [1.437, 2.455, 2.426]]}}, "run_times": ["melt and quench on the learned potential PET-MAD-S 1.6 (with VASP's single points, to correct its pressure), 6 runs (96 to 104 atoms): 7,133 to 7,769 s each on 4 vCPUs (AMD EPYC).", "r²SCAN+rVV10 relaxation in VASP, 6 runs (96 to 104 atoms): 757 to 6,359 s each on 16 vCPUs (AMD EPYC, Intel Xeon).", "r²SCAN response to a field in VASP, 4 runs (96 to 104 atoms): 2,568 to 5,658 s each on 16 vCPUs (AMD EPYC, Intel Xeon).", "r²SCAN+rVV10 force constants in VASP, 4 runs (96 to 104 atoms): 1,052 to 3,047 s each on 16 vCPUs (AMD EPYC).", "r²SCAN+rVV10 elastic constants in VASP, 6 runs (96 to 104 atoms): 1,644 to 4,423 s each on 16 vCPUs (AMD EPYC, Intel Xeon).", "HSE06 levels in VASP, 4 runs (96 to 104 atoms): 390 to 535 s each on 16 vCPUs (AMD EPYC).", "r²SCAN optical spectrum in VASP, 4 runs (96 to 104 atoms): 1,054 to 1,636 s each on 16 vCPUs (AMD EPYC, Intel Xeon).", "r²SCAN response to a field in VASP (again, by damped steps, as the Born charges had missed their sum rule) (96 atoms): 5,045 s on 16 vCPUs (AMD EPYC)."]}